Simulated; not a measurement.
{"formula": "Rb2BaSnTe4", "space_group": "I-42m", "property": "Mössbauer parameters", "of": {"nucleus": "119Sn"}, "method": {"name": "r²SCAN+rVV10", "program": "dft", "known_error": "In our tests its isomer shifts missed 27 measured ones by 0.12 mm/s on average, and its splittings were typically a quarter off, and too large for tin(II)."}, "notes": ["The parameters are for atoms at rest. Velocities are for the γ ray of 23.87 keV. The splitting has the sign of eQVzz, for the excited level's tabulated quadrupole moment Q of −132 mb (Stone, IAEA, INDC(NDS)-0833, 2021).", "The isomer shift is against CaSnO₃ or SnO₂, from the density at the nucleus by a straight line that is fitted to the measured shifts of 27 sites. How well it ranks similar crystals hasn't been tested.", "Spin–orbit coupling is left out, which can move the gradients at and beside Sn and Te. In our tests it moved some heavy elements' by next to nothing, and Bi's in Bi₂Se₃ by over half.", "The remaining notes are on the crystal's structure and ground state.", "The gap in r²SCAN+rVV10 is typically 20 to 30% too narrow, by our tests.", "With spin–orbit coupling a gap in r²SCAN+rVV10 is usually too narrow, so it needn't be nearer the real one than the gap without."], "structure": {"cell": {"a": 8.662, "c": 8.339}, "sites": [["Rb", "4c", 0, 0.5, 0], ["Ba", "2a", 0, 0, 0], ["Sn", "2b", 0, 0, 0.5], ["Te", "8i", 0.1858, 0.1858, 0.3053]], "relaxed_in": "r²SCAN+rVV10", "starting_structure": "a calculated one, made by putting other elements into a structure from the Materials Project or the Crystallography Open Database and relaxing it with the learned potential PET-OMat"}, "values": {"sites": {"Sn": {"isomer_shift_mm_per_s": 1.78, "quadrupole_splitting_mm_per_s": 0.0, "Vzz_1e21_V_per_m2": 0.036, "asymmetry": 0, "Vzz_axis": "along c"}}}, "ground_state": {"method": "r²SCAN+rVV10", "program": "dft", "energy_above_hull_meV_per_atom": 12, "magnetic_order": "none"}, "notes_on_the_results": {"notes": ["By Löwdin's projections, Sn's valence shell holds 1.36 s and 2.29 p electrons, of which the p orbital along the axis of Vzz holds 0.75 electrons, and the two across it 0.77 each on average. These counts move charge from anions to cations, so they compare only between sites with like neighbours, and to about 0.03 electron. In our tests an imbalance of under 0.2 electron followed the gradient poorly. In a few test crystals an s electron was worth about +3.6 mm/s of shift, and a p electron −0.4."]}, "run_times": {"this_property": ["r²SCAN+rVV10 single point with electric field gradients (8 atoms, 5×5×5 k-mesh): 32 s on 4 vCPUs (Intel Xeon).", "r²SCAN+rVV10 single point (8 atoms, 5×5×5 k-mesh): 41 s on 4 vCPUs (Intel Xeon).", "Together these used 4.9 vCPU-minutes."]}}